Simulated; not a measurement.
{"formula": "MnCr2SnO6", "space_group": "R3", "property": "lattice thermal conductivity", "of": {"temperature_K": 300}, "method": {"name": "the phonons' Boltzmann equation with three-phonon, four-phonon and isotope scattering but none by spins, and wave-like tunnelling between branches, on forces from r²SCAN+U", "program": "The DFT code, phono3py 4.13 and FourPhonon 1.3, with our own scripts for the force constants", "known_error": "In our test of r²SCAN near 300 K on 44 crystals that are bonded in three dimensions, it lay typically 13% above single crystals' measured values and 50% above polycrystals', and one in ten was off by a factor of 2. None of those was a metal or a magnet, or held hydrogen."}, "notes": ["The conductivity is a mean over directions, for the perfect lattice as it is at 0 K, whether or not that survives to this temperature.", "The force constants were fitted to the forces in 142 randomly displaced supercells, with Born charges found by perturbation theory with PBEsol+U, on the crystal as relaxed in that, with a U of 2.8 eV on Cr and 3.9 eV on Mn.", "The forces are those of the ferrimagnetic state that was calculated, at 0 K. Heat that the spins carry is left out, and so is their scattering of phonons. That scattering would lower the lattice's part, above all where the spins are disordered. In our test at 300 K, MnF₂, MnO and MnTe, and NiO and Fe₂O₃ with a U, came out at 0.7 to 1.4 times their measured conductivities, but Cr₂O₃ at 3.4 times.", "The strongest bonds set the cubic forces' share, which says little of a loosely held atom.", "The carriers' medians are weighted by the heat that each mode carries, and that of the free path needn't be the product of the other two. These medians follow whichever modes still carry the heat, so more scattering can raise them.", "Branches are counted from the lowest at each wavevector.", "The phonons' mesh has 1,089 wavevectors, and a listed mode's share of the heat is that of all its equivalent wavevectors together. The modes nearest Γ also stand for the longer waves that the mesh misses, so their shares, and those of the lowest frequencies, depend on the mesh.", "Tunnelling between branches is in the conductivity, and is left out of the shares of the heat and of the medians.", "The grains' walls are taken to scatter every phonon. The values by axis within one grain include tunnelling.", "The crystal is taken as perfectly ordered, and any mixing of its elements on one kind of site, as in a solid solution, would usually lower the conductivity, and greatly if their masses differ widely.", "The heat capacity and the diffusivity too are the vibrations' alone.", "Wavevectors q are in the reciprocal axes of the conventional cell.", "The values leave out spin–orbit coupling.", "The remaining notes are on the crystal's structure and ground state.", "In our tests on oxides, the gap in r²SCAN with a U missed measured ones by 0.5 eV on average, and was about as often too wide as too narrow.", "r²SCAN+U can choose the wrong magnetic order, or give one to a crystal that really has none."], "structure": {"cell": {"a": 5.184, "c": 13.836}, "sites": [["Mn", "3a", 0, 0, 0], ["Cr", "3a", 0, 0, 0.2136], ["Cr", "3a", 0, 0, 0.7147], ["Sn", "3a", 0, 0, 0.5099], ["O", "9b", 0.0369, 0.3497, 0.7872], ["O", "9b", 0.0584, 0.7022, 0.2837]], "relaxed_in": "r²SCAN+U (U = 1.7 eV on Mn and 1 eV on Cr)", "starting_structure": "a calculated one from the Alexandria database"}, "values": {"conductivity_W_per_m_K": 16, "conductivity_by_axis_W_per_m_K": {"a": 16, "b": 16, "c": 16}, "isotopically_pure_conductivity_W_per_m_K": 16, "conductivity_in_100_nm_grains_W_per_m_K": 7.3, "conductivity_by_axis_within_one_100_nm_grain_W_per_m_K": {"a": 7.4, "b": 7.4, "c": 7.2}, "frequency_below_which_heat_is_carried_in_100_nm_grains_cm-1": {"50%": 100, "90%": 234}, "percent_of_heat_by_the_lowest_three_branches_in_100_nm_grains": 82, "lattice_thermal_diffusivity_mm2_per_s": 5.5, "isochoric_heat_capacity_MJ_per_m3_K": 2.89, "heat_carriers": {"median_free_path_nm": 120, "median_speed_km_per_s": 3.7, "median_lifetime_ps": 26, "percent_of_heat_capacity_that_carries_half_the_heat": 0.5}, "frequency_below_which_heat_is_carried_cm-1": {"50%": 73, "90%": 136}, "percent_of_heat_by_frequency_cm-1": {"0 to 50": 23, "50 to 75": 32, "75 to 100": 15, "100 to 125": 16, "125 to 150": 5, "150 to 175": 1, "175 to 200": 1, "200 to 225": 0, "225 to 250": 1, "over 250": 4}, "percent_of_heat_by_branch": {"1": 37, "2": 24, "3": 31, "4": 1, "5": 1, "6": 1, "7 to 30": 6}, "modes_that_carry_the_most_heat": [{"branch": 3, "at": "q = (1/11, 0, 0)", "equivalent_wavevectors": 6, "frequency_cm-1": 52, "speed_km_per_s": 7.5, "lifetime_ps": 80, "percent_of_heat": 9.8}, {"branch": 1, "at": "q = (1/11, 0, 1/3)", "equivalent_wavevectors": 6, "frequency_cm-1": 39, "speed_km_per_s": 3.7, "lifetime_ps": 160, "percent_of_heat": 5.0}, {"branch": 1, "at": "q = (1/11, 0, 0)", "equivalent_wavevectors": 6, "frequency_cm-1": 26, "speed_km_per_s": 4.0, "lifetime_ps": 140, "percent_of_heat": 4.6}, {"branch": 1, "at": "q = (0, 1/11, 1/3)", "equivalent_wavevectors": 6, "frequency_cm-1": 40, "speed_km_per_s": 3.7, "lifetime_ps": 120, "percent_of_heat": 3.8}, {"branch": 3, "at": "q = (0, 0, 1/3)", "equivalent_wavevectors": 2, "frequency_cm-1": 54, "speed_km_per_s": 6.5, "lifetime_ps": 86, "percent_of_heat": 3.7}, {"branch": 2, "at": "q = (1/11, 0, 0)", "equivalent_wavevectors": 6, "frequency_cm-1": 28, "speed_km_per_s": 4.0, "lifetime_ps": 75, "percent_of_heat": 2.7}, {"branch": 3, "at": "q = (1/11, 1/11, 0)", "equivalent_wavevectors": 6, "frequency_cm-1": 88, "speed_km_per_s": 7.1, "lifetime_ps": 27, "percent_of_heat": 2.4}, {"branch": 3, "at": "q = (1/11, 0, 1/3)", "equivalent_wavevectors": 6, "frequency_cm-1": 75, "speed_km_per_s": 6.8, "lifetime_ps": 23, "percent_of_heat": 2.4}], "heat_capacity_weighted_anharmonic_linewidth_percent_of_frequency": 1.1, "cubic_forces_at_classical_thermal_displacements_percent_of_harmonic": 14, "four_phonon_percent_of_heat_carrying_phonons_scattering": 3, "tunnelling_percent_of_conductivity": 1}, "ground_state": {"method": "r²SCAN+U", "program": "dft", "energy_above_hull_meV_per_atom": 81, "magnetic_order": "ferrimagnetic"}, "notes_on_the_results": {"notes": ["The conductivity would be 3% higher without four-phonon scattering, and unchanged in the relaxation-time approximation.", "Our own correction for the longest sound waves, which phono3py's mesh samples poorly, gives 16% of the conductivity.", "By the fitted force constants, the lowest optical mode at Γ is 166 cm⁻¹, moving the atoms mostly along c, with 72% of its kinetic energy on Mn and 17% on Sn; and the lowest mode of the waves that double the cell, at q = (0, 1/2, 1), is 117 cm⁻¹, moving the atoms mostly along c, with 42% of its kinetic energy on Sn, 26% on Mn, 16% on Cr and 16% on O. A mode can be low because its atoms are heavy, so these shares needn't show which atom is held most loosely.", "A separate calculation of its harmonic spectrum, by frozen waves, found no imaginary mode at its own wavevectors."]}, "run_times": {"this_property": ["Drawing of randomly displaced supercells: 2 s on 4 vCPUs (AMD EPYC).", "r²SCAN+U single point, 110 runs (spin-polarised): from 8 s (40 atoms, 9 k-points) to 43 s (40 atoms, 12 k-points) on 16 vCPUs, summing to 26 min.", "r²SCAN+U single point, 36 runs (30 atoms, spin-polarised): from 18 s (9 k-points) to 26 s (12 k-points) on 4 vCPUs (AMD EPYC), summing to 14 min.", "PBEsol+U single point, 2 runs (10 atoms, spin-polarised): 9 s (98 k-points) and 17 s (7×7×7 k-mesh) on 4 vCPUs (AMD EPYC).", "PBEsol+U relaxation (10 atoms, 98 k-points, spin-polarised, 5 steps): 14 s on 4 vCPUs (AMD EPYC).", "PBEsol+U single point with band energies, 3 runs (10 atoms, 7×7×7 k-mesh, spin-polarised): from 17 s (bands at 7 k-points) to 31 s (bands at 93 k-points) on 4 vCPUs (AMD EPYC), summing to 66 s.", "PBEsol+U DFPT permittivity and Born charges with their ground state (10 atoms, 162 k-points, further k-points of its own for the field's response, spin-polarised): 17 s on 16 vCPUs (AMD EPYC).", "phono3py and FourPhonon, phonon Boltzmann transport with three-phonon scattering and randomly sampled four-phonon processes, after a fit of force constants to given forces (10 atoms, 1,089 three-phonon q-points): 4.3 min on 16 vCPUs (AMD EPYC).", "Together these used 9.2 vCPU-hours."]}}